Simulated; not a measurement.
{"formula": "Cu6Au5In", "space_group": "Cmmm", "property": "relaxed structure and formation energy", "method": {"name": "r²SCAN", "program": "dft", "known_error": "On alloys and other crystals with few anions or none in our tests, it missed measured formation enthalpies by 0.05 eV per atom and volumes by 1.5% on average. Its competing phases and elements may have used any of our builds. Put on one zero, their energies agreed within 0.13 meV per atom in nine of ten, but about one magnetic run in fifty ended in another state."}, "notes": ["A learned potential took the relaxation's first steps, and DFT finished it. No distortion of lower symmetry was looked for, except any that an order of spins or orbitals brings, so the crystal may be unstable against one.", "The values with spin–orbit coupling rest on a further run, with no atom moved. All the others leave it out.", "The hull is built from a list of measured and predicted phases of these elements, in the same method. Most of those were relaxed by a learned potential and then loosely by DFT, which in a few left the potential's cell as it was.", "In our tests the cohesive energies of 22 transition metals missed by 0.4 eV per atom on average, and a compound carries its elements' errors in proportion.", "The states at the Fermi level are averaged over about 0.1 eV.", "A label such as Cu1 counts that element's sites, in the structure's order.", "The formation energy is relative to fcc Cu, fcc Au and tetragonal In."], "structure": {"cell": {"a": 4.073, "b": 12.233, "c": 7.133}, "sites": [["Cu", "4k", 0, 0, 0.2427], ["Cu", "8n", 0, 0.3307, 0.2471], ["Au", "2b", 0.5, 0, 0], ["Au", "4i", 0, 0.1666, 0], ["Au", "4j", 0, 0.165, 0.5], ["In", "2c", 0.5, 0, 0.5]], "relaxed_in": "r²SCAN", "before_relaxation": {"source": "a calculated one from the Alexandria database", "space_group": "P2/m", "cell": {"a": 4.134, "b": 7.307, "c": 6.403, "beta": 106.98}, "sites": [["Cu", "2i", 0, 0.2434, 0], ["Cu", "4o", 0.3303, 0.2468, 0.6606], ["Au", "1d", 0.5, 0, 0], ["Au", "2m", 0.1661, 0, 0.332], ["Au", "2n", 0.1644, 0.5, 0.3303], ["In", "1e", 0.5, 0.5, 0]]}}, "values": {"formation_energy_eV_per_atom": -0.058, "energy_above_hull_meV_per_atom": 30, "cohesive_energy_eV_per_atom": 3.63, "band_gap_eV": 0.0, "states_at_fermi_level_per_eV_per_atom": 0.29, "unenhanced_sommerfeld_coefficient_mJ_per_K2_per_mol_of_atoms": 0.69, "density_g_per_cm3": 13.84, "volume_Å3_per_atom": 14.81, "magnetic_order": "none", "formation_energy_with_spin_orbit_eV_per_atom": -0.068, "band_gap_with_spin_orbit_eV": 0.0, "states_at_fermi_level_with_spin_orbit_per_eV_per_atom": 0.29, "dimensions_of_bonding": 3, "is_polar": false, "nearest_neighbours_Å": {"Cu–Au": 2.67, "Cu–In": 2.74}, "neighbours": {"Cu1": "6 Au (4 at 2.67 and 2 at 2.73 Å), 2 In at 2.74 Å and 4 Cu at 2.91 Å [cuboctahedron]", "Cu2": "7 Au at 2.67 to 2.72 Å, 1 In at 2.75 Å and 4 Cu (2 at 2.84 and 2 at 2.91 Å) [cuboctahedron]", "Au1": "8 Cu (4 at 2.67 and 4 at 2.72 Å) and 4 Au at 2.88 Å [cuboctahedron]", "Au2": "8 Cu (4 at 2.67 and 4 at 2.69 Å) and 4 Au at 2.88 Å [cuboctahedron]", "Au3": "8 Cu (2 at 2.71, 4 at 2.72 and 2 at 2.73 Å), 2 In at 2.87 Å and 2 Au at 2.91 Å [cuboctahedron]", "In": "8 Cu (4 at 2.74 and 4 at 2.75 Å) and 4 Au at 2.87 Å [cuboctahedron]"}, "lowest_mixture_of_other_formulas": [{"formula": "CuAu", "space_group": "P4/mmm", "share_of_atoms": 0.5, "formation_energy_eV_per_atom": -0.055, "structure_is_from": "the Materials Project"}, {"formula": "Cu3Au", "space_group": "Pm-3m", "share_of_atoms": 0.333, "formation_energy_eV_per_atom": -0.041, "structure_is_from": "the Materials Project"}, {"formula": "AuIn", "space_group": "Cmcm", "share_of_atoms": 0.167, "formation_energy_eV_per_atom": -0.28, "structure_is_from": "our own calculations"}], "energy_above_that_mixture_meV_per_atom": 30}, "notes_on_the_results": {"notes": ["The crystal's relaxation began in space group P2/m with 12 atoms in the primitive cell, and ended within 0.03 Å of the higher symmetry of space group Cmmm.", "No other structure of this formula was found to lie lower.", "No lower state came from starting with parallel spins."]}, "run_times": {"relaxation_and_ground_state": ["The learned potential PET-MAD, first guess at the structure, which DFT may not use (12 atoms): 12 s on 4 vCPUs (AMD EPYC).", "r²SCAN single point, 5 runs (12 atoms): from 11 s (192 k-points, light settings) to 34 s (480 k-points) on 4 vCPUs (AMD EPYC), summing to 1.8 min.", "r²SCAN relaxation, 2 runs (12 atoms): 25 s (480 k-points, 6 steps) and 31 s (216 k-points, 11 steps) on 16 vCPUs (AMD EPYC).", "r²SCAN single point with band energies (12 atoms, 240 k-points, bands at 204 k-points): 21 s on 16 vCPUs (AMD EPYC).", "r²SCAN single point with density of states (12 atoms, 96 k-points, 768-point k-mesh for the density of states): 15 s on 16 vCPUs (AMD EPYC).", "r²SCAN+SOC single point with density of states (12 atoms, 96 k-points, 768-point k-mesh for the density of states): 49 s on 16 vCPUs (AMD EPYC).", "Together these used 46 vCPU-minutes."]}}